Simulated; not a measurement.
{"series": "Core levels of the products of the adsorption of light diatomic gases on α-cristobalite SiO₂(101) with 4.9 Si–CH₃ per nm²", "what_changes": "the molecule", "about": "These values are gathered from the members' own records, and the series may have further members that aren't given here. A pair of members is compared in the methods that have both. The methods disagree on it if two put it in opposite orders, each by more than any stated margin, and it's otherwise too close to tell if one is within that margin. Signs are counted likewise. A percentage is null where the mean size is within the margin. Agreement between methods doesn't show that they're right.", "quantities": [{"quantity": "O 1s binding energy from the clean face's vacuum level, in eV", "methods_and_checks": ["Plane-wave PAW DFT in VASP 6.6.1, as the difference of total energies with and without a core hole, corrected on a surface for the hole's periodic images. Each functional takes the same structure, which r²SCAN+rVV10 in our DFT code relaxed, mostly from a learned potential's proposal. Each element's binding energies are tied to one measured line, so the functionals' agreement on their size shows little, and it's their changes between members that test them. The runs have a frozen core, and on our test molecules r²SCAN's 2p shifts of Al, Si, P and S were on average 6 to 7% larger than all-electron PySCF's, by up to 0.6 eV, and some metals' were off by as large a share or more. A small shift whose initial- and final-state parts nearly cancel can be off by a larger one. A member with unlike atoms of an element gives the sort that its note names. Unless the quantity names an element, that atom can be of another element from one member to the next, as the one that binds comes first. Outside metals each face has its own zero, its vacuum level, so a change of binding energy between faces includes that of their potentials, and spectra wouldn't show it as it stands. Members can differ in their site and coverage, and their own records have the known errors."], "members": [{"member": "CO", "note": "1s of O in CO, bonded to C; its sort is unchecked against measurements", "r²SCAN": 536.82, "HSE06": 536.84, "PBEsol": 536.85}, {"member": "O2", "note": "1s of O in O2, bonded to O, and to Si of the surface; its sort is unchecked against measurements", "r²SCAN": 537.96, "HSE06": 538.01, "PBEsol": 537.98}], "agreement": {"margin": 0.1, "all methods": {"on_each_member's_sign": {"agree": 2, "disagree": 0}, "on_each_pair's_order": {"agree": 1, "disagree": 0}}, "HSE06 against r²SCAN": {"on_each_member's_sign": {"agree": 2, "disagree": 0}, "on_each_pair's_order": {"agree": 1, "disagree": 0}, "mean_difference": 0.035, "mean_absolute_difference_as_percent_of_the_mean_size": 0.0, "mean_absolute_difference_in_changes_between_members_as_percent_of_their_mean_size": 2.6}, "PBEsol against r²SCAN": {"on_each_member's_sign": {"agree": 2, "disagree": 0}, "on_each_pair's_order": {"agree": 1, "disagree": 0}, "mean_difference": 0.025, "mean_absolute_difference_as_percent_of_the_mean_size": 0.0, "mean_absolute_difference_in_changes_between_members_as_percent_of_their_mean_size": 0.9}}}, {"quantity": "shift from the substrate's own line, of a surface atom that the species has changed, in eV", "methods_and_checks": ["Plane-wave PAW DFT in VASP 6.6.1, as the difference of total energies with and without a core hole, corrected on a surface for the hole's periodic images. Each functional takes the same structure, which r²SCAN+rVV10 in our DFT code relaxed, mostly from a learned potential's proposal. Each element's binding energies are tied to one measured line, so the functionals' agreement on their size shows little, and it's their changes between members that test them. The runs have a frozen core, and on our test molecules r²SCAN's 2p shifts of Al, Si, P and S were on average 6 to 7% larger than all-electron PySCF's, by up to 0.6 eV, and some metals' were off by as large a share or more. A small shift whose initial- and final-state parts nearly cancel can be off by a larger one. A member with unlike atoms of an element gives the sort that its note names. Unless the quantity names an element, that atom can be of another element from one member to the next, as the one that binds comes first. Outside metals each face has its own zero, its vacuum level, so a change of binding energy between faces includes that of their potentials, and spectra wouldn't show it as it stands. Members can differ in their site and coverage, and their own records have the known errors."], "members": [{"member": "CO", "note": "2p3/2 of surface Si bonded to 3 O, and to C of the species; its sort is unchecked against measurements", "r²SCAN": -0.36, "HSE06": -0.3, "PBEsol": -0.32}, {"member": "O2", "note": "2p3/2 of surface Si bonded to 3 O, and to O of the species; its sort is unchecked against measurements", "r²SCAN": 0.15, "HSE06": 0.18, "PBEsol": 0.15}], "agreement": {"margin": 0.1, "all methods": {"on_each_member's_sign": {"agree": 2, "disagree": 0}, "on_each_pair's_order": {"agree": 1, "disagree": 0}}, "HSE06 against r²SCAN": {"on_each_member's_sign": {"agree": 2, "disagree": 0}, "on_each_pair's_order": {"agree": 1, "disagree": 0}, "mean_difference": 0.045, "mean_absolute_difference_as_percent_of_the_mean_size": 17.6, "mean_absolute_difference_in_changes_between_members_as_percent_of_their_mean_size": 5.9}, "PBEsol against r²SCAN": {"on_each_member's_sign": {"agree": 2, "disagree": 0}, "on_each_pair's_order": {"agree": 1, "disagree": 0}, "mean_difference": 0.02, "mean_absolute_difference_as_percent_of_the_mean_size": 7.8, "mean_absolute_difference_in_changes_between_members_as_percent_of_their_mean_size": 7.8}}}]}